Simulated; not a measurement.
{"formula": "Ca3AuIn3Ge2", "space_group": "P-62m", "property": "phonon-limited electrical resistivity", "method": {"name": "Harmonic phonons and their coupling to the electrons by linear response in PBEsol, with spin–orbit coupling, and then the Boltzmann equation, whose result our own script scales to the converged plasma energy", "program": "dft", "known_error": "In our tests on 16 heavy metals it gave 0.6 to 1.3 times the measured resistivities, and typically 0.85 times."}, "notes": ["The mesh of phonons stands for a supercell 13 Å wide. The electrons' smearing of 0.4 eV, with which the phonons were calculated, can hide a weak charge-density wave. For the sums over the Fermi surface, the phonons and their coupling were interpolated onto a much denser mesh.", "The resistivity that is given without an axis is the inverse of the conductivity's mean over directions, the mean free path is a mean too, and the plasma energy a root mean square.", "In our tests on 19 superconductors, which were without spin–orbit coupling, λ in PBEsol missed the value inferred from experiment by a factor of 1.4 on average.", "It's in PBEsol since we don't run r²SCAN's linear response with spin–orbit coupling."], "caution": "Some of these results are doubtful; see the notes after them.", "values": {"resistivity_300K_microohm_cm": 24, "resistivity_by_axis_300K_microohm_cm": {"a": 24, "c": 23}, "resistivity_rise_300K_percent_per_K": 0.35, "resistivity_77K_microohm_cm": 4.3, "resistivity_of_8nm_wire_along_best_of_three_axes_300K_microohm_cm": 64, "current_weighted_mean_free_path_300K_nm": 17, "drude_lifetime_300K_fs": 25, "electronic_thermal_conductivity_by_wiedemann_franz_300K_W_per_m_K": 31, "plasma_energy_eV": 2.9, "plasma_energy_by_axis_eV": {"a": 2.9, "c": 2.9}, "root_mean_square_fermi_speed_1e6_m_per_s": 0.62, "states_of_both_spins_at_fermi_level_per_eV_per_atom": 0.19, "electron_phonon_coupling_lambda": 0.17, "transport_electron_phonon_coupling": 0.17, "phonon_energy_below_which_half_of_the_transport_coupling_lies_meV": 13, "phonon_energy_below_which_half_of_the_resistivity_at_77K_lies_meV": 12}, "structure": {"cell": {"a": 7.385, "c": 4.482}, "sites": [["Ca", "3f", 0.4175, 0, 0], ["Au", "1a", 0, 0, 0], ["In", "3g", 0.751, 0, 0.5], ["Ge", "2d", "1/3", "2/3", 0.5]], "relaxed_in": "r²SCAN", "starting_structure": "a calculated one from the Alexandria database"}, "ground_state": {"method": "r²SCAN", "program": "dft", "energy_above_hull_meV_per_atom": 0, "magnetic_order": "none"}, "notes_on_the_results": {"notes": ["The values aren't for the structure given, but for the one to which it relaxes again in PBEsol without spin–orbit coupling, where its volume is 2.6% smaller.", "In μΩ cm, the resistivity is 1207 times the transport coupling, λ_tr, over the square of the plasma energy in eV, times 0.97 for how fully 300 K excites the phonons, and times 0.99 for the rest: the current favours the states that scatter least, and the bands change within kT of the Fermi level. The rise with temperature and the value at 77 K are by Ziman's formula, which at 77 K lay 10 to 80% above the full Boltzmann equation in our tests.", "The wire is a square one along c, the best of three directions at right angles, whose walls scatter every electron diffusely. Wires in other directions may differ: in our two tests on cubic metals, they gave up to 7% more in NiAl, and about twice as much in ReO₃.", "The mean free path isn't scaled to the converged plasma energy, and its convergence with the mesh for the Fermi surface wasn't checked. With an eighth of the points on the mesh for the Fermi surface, the resistivity comes out within 1%, and the wire's differs by under 1%. The full mesh's density of states is within 3% of the converged one. The phonons' own mesh wasn't refined. At q = (0, 0, 0.5) and q = (0.5, 0, 0.5) in the reciprocal axes of the cell that is given, where a distortion would double the primitive cell, the phonons are merely interpolated, so an instability there could be missed."]}, "run_times": {"this_property": ["PBEsol single point, 2 runs (9 atoms): 5 s (45 k-points) and 16 s (539 k-points) on 4 vCPUs (Intel Xeon).", "PBEsol relaxation (9 atoms, 225 k-points, 6 steps): 16 s on 4 vCPUs (Intel Xeon).", "PBEsol+SOC DFPT electron–phonon coupling with its ground state, Boltzmann resistivity and Eliashberg equations (9 atoms, 96 k-points, 12-point q-mesh, 2,592-point fine k- and q-mesh): 17 min on 60 vCPUs (Intel Xeon).", "Together these used 17 vCPU-hours."]}}